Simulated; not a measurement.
{"formula": "CaNiAgGe", "space_group": "P4/nmm", "property": "electric field gradients and quadrupole couplings", "method": {"name": "r²SCAN", "program": "our DFT code", "known_error": "In our tests on 74 crystals, 83 quadrupole couplings of various elements lay typically 10% from the measured ones, and within 25% four times in five, though small ones can be far off."}, "notes": ["The gradients are for atoms at rest. Vzz is the tensor's principal value of largest size. A coupling is the size of eQVzz/h, for the isotope's tabulated quadrupole moment Q (Stone, IAEA, INDC(NDS)-0833, 2021).", "The gradient at Ni is less sure than the known error says. In our repeats of gradients over 0.3 × 10²¹ V/m² that passed our other checks, our DFT code's and VASP's sizes differed by over a quarter at 17 of 48 sites of Ni and 12 of 44 of Ir, against 4% of all others."], "caution": "Some of these results are doubtful; see the notes after them.", "structure": {"origin_choice": 2, "cell": {"a": 3.974, "c": 10.01}, "sites": [["Ca", "2c", 0.25, 0.25, 0.2454], ["Ni", "2a", 0.75, 0.25, 0], ["Ag", "2b", 0.75, 0.25, 0.5], ["Ge", "2c", 0.25, 0.25, 0.8768]], "relaxed_in": "r²SCAN", "starting_structure": "a calculated one from the Alexandria database"}, "values": {"sites": {"Ca": {"Vzz_1e21_V_per_m2": -0.9, "asymmetry": 0.0, "Vzz_axis": "along c", "isotope": "43Ca", "quadrupole_coupling_size_MHz": 0.885, "highest_NQR_line_MHz": 0.19}, "Ni": {"Vzz_1e21_V_per_m2": 0.67, "asymmetry": 0.0, "isotope": "61Ni", "quadrupole_coupling_size_MHz": 2.64, "highest_NQR_line_MHz": 1.32}, "Ag": {"Vzz_1e21_V_per_m2": 11.9, "asymmetry": 0.0}, "Ge": {"Vzz_1e21_V_per_m2": 5.37, "asymmetry": 0.0, "isotope": "73Ge", "quadrupole_coupling_size_MHz": 25.4, "highest_NQR_line_MHz": 4.24}}}, "ground_state": {"method": "r²SCAN", "program": "our DFT code", "energy_above_hull_meV_per_atom": 103, "magnetic_order": "none"}, "notes_on_the_results": {"notes": ["At Ni, Ag and Ge, a coarser mesh of k-points may change the gradient by up to a quarter, or by 0.04 × 10²¹ V/m² where it is small."]}, "run_times": {"this_property": ["Our DFT code, r²SCAN single point with electric field gradients (8 atoms, 2,560 k-points): 22 s on 16 vCPUs (Intel Xeon).", "Our DFT code, r²SCAN single point with electric field gradients (8 atoms, 1,152 k-points): 57 s on 4 vCPUs (Intel Xeon).", "Together these used 9.7 vCPU-minutes."]}}